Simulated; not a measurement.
{"guest": "S", "face": "Mo(100)", "about": "S on the face and between the atoms under it. That bears on whether it gathers at the face of a growing film of Mo, or is buried in it.", "coverage": "1 S atom in the cell, or 1.3 on each nm²", "method": "Plane-wave PAW DFT in VASP 6.6.1, with its usual datasets at 450 eV. rev-vdW-DF2 made the structures, from the proposals of the learned potential PET-MAD. RPBE, BEEF-vdW and r²SCAN+rVV10 are single points on those, with all lengths scaled to each one's own lattice. The face is an ideal one, in a small cell with no other defect, and energies are electronic unless they say otherwise. The slab is Mo56, 9.3 Å thick with its lowest 16 atoms held, in a cell of 0.79 nm² by 22.9 Å. Its k-mesh is 3×3 for structures and 4×4 shifted for energies, which are extrapolated from a Gaussian smearing of 0.2 eV, and have a dipole correction. The slab's runs have no spin, and each state was tested for a magnet from one start in rev-vdW-DF2. Against rev-vdW-DF2's, lengths are +0.9% in RPBE, +0.6% in BEEF-vdW, +0.0% in r²SCAN+rVV10. A depth is measured from the surface that a ball of radius 4 Å traces as it rolls over the film's nuclei. An atom is on the face where that is negative, shallow down to 2.15 Å, and deep from there to 4.3 Å.", "search": "PET-MAD relaxed 118 starts of the atom, on the face and under it, and found 10 minima that leave the other atoms on their sites. DFT relaxed the lowest few of each zone, and also started in up to three shallow holes where PET-MAD has no minimum. A zone's state is the lowest that ended there. Any structure in which whole planes of the film had slid was set aside, even if lower, since these values are for the unfaulted film. PET-MAD then tried 96 bands between near minima, and 48 pushes of the atom. A top is the highest saddle that DFT converged on the lowest route that was found between two states, and was followed down on both sides. A route may begin at any site on the face whose depth is less than −0.8 Å, since moves along the face are taken to be easier. A lower state or route may exist, and a hop this near the face needn't have the bulk's barrier. Last, as a test, each buried state with a film atom over 0.6 Å off its clean site was shaken at random, by about 0.08 Å an atom, and relaxed again. One such shake can miss an unstable state.", "known_errors": ["Our check against measurements, mostly quoted ones, had only lone atoms in pure metals, with no halogen and only two on a lattice site. It added the interstitials' zero-point energies. For the deepest H's energy against the enthalpy of solution in the bulk, in 14 cases (H), rev-vdW-DF2 was off by a mean 0.11 eV (24% of their mean size), and by 21% in the changes between them, which met our mark. The first figure is 42% in RPBE, 52% in BEEF-vdW and 23% in r²SCAN+rVV10. For the face's state against the deepest, beside the enthalpy of segregation, in 15 cases (C, S, Si and H), rev-vdW-DF2 was off by a mean 0.29 eV (23% of their mean size), and by 56% in the changes between them, which missed our mark. The first figure is 25% in RPBE, 25% in BEEF-vdW and 30% in r²SCAN+rVV10. Those on a lattice site were off by 0.70 eV (50%) and 0.75 eV (79%), against measurements that we had marked beforehand as weak.", "For the barriers against measured ones, most of which are of diffusion in the bulk and were set beside the inner hop's, in 15 cases (C, H, N and O), rev-vdW-DF2 was off by a mean 0.24 eV (18% of their mean size), and by 34% in the changes between them, which missed our mark. The first figure is 17% in RPBE, 19% in BEEF-vdW and 19% in r²SCAN+rVV10.", "In random samples, the differences between a case's states and tops moved by a mean 0.01 eV (1% of their mean size) and at most 0.10 eV, in 174 cases, with two more k-points each way in rev-vdW-DF2. Lone atoms' formation energies then moved by a mean 0.01 eV (1% of their mean size) and at most 0.14 eV, in 171 cases. The Bader charges' grid wasn't tested.", "Our DFT code, a second code with its own datasets, differed on the energies between states and tops by a mean 0.02 eV (1% of their mean size) and at most 0.14 eV, in 122 cases, and in r²SCAN+rVV10 by a mean 0.02 eV (1% of their mean size) and at most 0.15 eV, in 122 cases. It didn't repeat the formation energies.", "On lattice sites, a larger slab moved those differences in rev-vdW-DF2 by a mean 0.11 eV (13% of their mean size) and at most 0.53 eV, in 18 cases, and the formation energies by a mean 0.09 eV (5% of their mean size) and at most 0.59 eV, in 20 cases.", "Between the atoms, a larger slab moved those differences in rev-vdW-DF2 by a mean 0.08 eV (4% of their mean size) and at most 0.37 eV, in 9 cases, and the formation energies by a mean 0.05 eV (4% of their mean size) and at most 0.20 eV, in 9 cases.", "With three times the starts, on the same potential, 1 of 119 states and 1 of 15 tops were new or over 0.05 eV lower."], "states": {"on the face": {"formation_energy_eV": {"from": "H2S less H2, in the gas", "rev-vdW-DF2": -3.44, "RPBE": -2.88, "BEEF-vdW": -3.22, "r²SCAN+rVV10": -3.46, "range": "0.58 eV, 18% of their mean size", "signs": "agree"}, "in_rev-vdW-DF2": {"depth_Å": -1.91, "height_over_the_clean_face's_outermost_atoms_Å": 1.33, "nearest_neighbours_Å": {"Mo": [2.5, 2.5, 2.5, 2.5, 2.85]}, "bader_charge_e": -0.92, "largest_move_of_a_film_atom_Å": 0.32, "strain_energy_of_the_film_without_its_guests_on_the_structures_mesh_eV": 0.28, "wavenumbers_cm-1": "228 229 241", "it_and_its_neighbours_Å": "S 0.00 0.00 1.33; Mo 0.00 2.12 0.01; Mo 2.12 0.00 0.01; Mo -2.12 0.01 0.01; Mo 0.00 -2.12 0.01; Mo 0.00 0.00 -1.52"}}, "shallow": "No minimum was found that leaves the other atoms on their sites. DFT's starts there ended 2 on the face and 1 with one of the film's atoms moved by over 1.5 Å.", "deep": {"formation_energy_eV": {"from": "H2S less H2, in the gas", "rev-vdW-DF2": 3.33, "RPBE": 3.76, "BEEF-vdW": 3.5, "r²SCAN+rVV10": 3.53, "range": "0.43 eV, 12% of their mean size", "signs": "agree"}, "energy_over_that_on_the_face_eV": {"rev-vdW-DF2": 6.78, "RPBE": 6.64, "BEEF-vdW": 6.72, "r²SCAN+rVV10": 6.99, "range": "0.35 eV, 5% of their mean size", "signs": "agree"}, "in_rev-vdW-DF2": {"depth_Å": 4.08, "height_over_the_clean_face's_outermost_atoms_Å": -4.35, "nearest_neighbours_Å": {"Mo": [2.16, 2.17, 2.31, 2.32, 2.32, 2.32]}, "bader_charge_e": -1.12, "largest_move_of_a_film_atom_Å": 0.85, "strain_energy_of_the_film_without_its_guests_on_the_structures_mesh_eV": 3.57, "wavenumbers_cm-1": "361 362 564", "it_and_its_neighbours_Å": "S 0.00 0.00 -4.35; Mo 0.05 0.00 -2.18; Mo 0.01 0.00 -6.52; Mo -2.30 0.00 -4.53; Mo 0.00 2.31 -4.52; Mo 0.00 -2.31 -4.52; Mo 2.32 0.00 -4.52"}}}, "barriers": {"from the face to the deep state": "Unknown, which doesn't show that it's high. The search hadn't ended after 61 DFT calculations."}, "run_times": ["rev-vdW-DF2 single points on a crystal at several volumes in VASP (1 atoms): 353 s on 16 vCPUs (AMD EPYC).", "RPBE single points on a crystal at several volumes in VASP (1 atoms): 25 s on 16 vCPUs (AMD EPYC).", "BEEF-vdW single points on a crystal at several volumes in VASP (1 atoms): 420 s on 16 vCPUs (AMD EPYC).", "r²SCAN+rVV10 single points on a crystal at several volumes in VASP (1 atoms): 94 s on 16 vCPUs (AMD EPYC).", "a search with the learned potential PET-MAD, 4 runs (56 to 57 atoms): 43 to 5,098 s each on 16 vCPUs (AMD EPYC).", "rev-vdW-DF2 relaxation of a slab in VASP, with the learned potential PET-MAD choosing the steps, 12 runs (56 to 57 atoms): 1,128 to 5,151 s each on 16 vCPUs (AMD EPYC, Intel Xeon).", "rev-vdW-DF2 single point on a slab in VASP, with Bader's charges by critic2, 3 runs (56 to 57 atoms): 1,388 to 1,481 s each on 16 vCPUs (AMD EPYC).", "RPBE, BEEF-vdW and r²SCAN+rVV10 single points on a slab in VASP, 3 runs (56 to 57 atoms): 3,749 to 4,980 s each on 16 vCPUs (AMD EPYC).", "rev-vdW-DF2 test for spin in VASP (56 atoms): 5,127 s on 16 vCPUs (AMD EPYC).", "rev-vdW-DF2 test for spin, force constants of a guest, and single point without it in VASP, 2 runs (57 atoms): 5,724 to 19,093 s each on 16 vCPUs (AMD EPYC, Intel Xeon).", "rev-vdW-DF2 search for a saddle in VASP, with the learned potential PET-MAD choosing the steps, 3 runs (57 atoms): 4,898 to 6,810 s each on 16 vCPUs (AMD EPYC, Intel Xeon).", "rev-vdW-DF2 relaxations from a saddle's two sides in VASP, with the learned potential PET-MAD choosing the steps (57 atoms): 11,312 s on 16 vCPUs (AMD EPYC).", "rev-vdW-DF2 band between two minima in VASP, with the learned potential PET-MAD choosing the steps (57 atoms): 29,222 s on 32 vCPUs (AMD EPYC).", "rev-vdW-DF2 relaxation of a molecule, and its single points in four functionals, in VASP, 2 runs (2 to 3 atoms): 132 to 206 s each on 16 vCPUs (AMD EPYC)."]}